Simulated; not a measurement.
{"formula": "BaAu2Se2", "space_group": "I4_1/amd", "property": "electric field gradients and quadrupole couplings", "method": {"name": "r²SCAN+rVV10", "program": "dft", "known_error": "These runs use's own PAW data, which differ from the ground state's."}, "notes": ["The gradients are for atoms at rest. Vzz is the tensor's principal value of largest size. A coupling is the size of eQVzz/h, for the isotope's tabulated quadrupole moment Q (Stone, IAEA, INDC(NDS)-0833, 2021).", "Spin–orbit coupling is left out, which can move the gradients at and beside Au. In our tests it moved some heavy elements' by next to nothing, and Bi's in Bi₂Se₃ by over half.", "The remaining notes are on the crystal's structure and ground state.", "The gap in r²SCAN+rVV10 is typically 20 to 30% too narrow, by our tests."], "structure": {"origin_choice": 2, "cell": {"a": 6.562, "c": 13.436}, "sites": [["Ba", "4a", 0, 0.75, 0.125], ["Au", "8d", 0, 0, 0.5], ["Se", "8e", 0, 0.25, 0.1169]], "relaxed_in": "r²SCAN+rVV10", "starting_structure": "a calculated one, made by putting other elements into a structure from the Materials Project or the Crystallography Open Database and relaxing it with the learned potential PET-OMat"}, "values": {"sites": {"Ba": {"Vzz_1e21_V_per_m2": 4.41, "asymmetry": 0.0, "isotope": "137Ba", "quadrupole_coupling_size_MHz": 25.2, "highest_NQR_line_MHz": 12.6}, "Au": {"Vzz_1e21_V_per_m2": -44.6, "asymmetry": 0.26, "Vzz_axis": "towards a neighbouring Se", "isotope": "197Au", "quadrupole_coupling_size_MHz": 590, "highest_NQR_line_MHz": 298}, "Se": {"Vzz_1e21_V_per_m2": -21.0, "asymmetry": 0.03}}}, "ground_state": {"method": "r²SCAN+rVV10", "program": "dft", "energy_above_hull_meV_per_atom": 22, "magnetic_order": "none"}, "notes_on_the_results": {"notes": ["By Löwdin's projections in the DFT code, Au's d orbitals hold 9.72 electrons, and dxy + dx²−y² − (dxz + dyz)/2 − dz² is +0.20, with z along the axis of Vzz. These counts move charge from anions to cations, so they compare only between sites with like neighbours, and to about 0.03 electron. A positive imbalance makes Vzz more positive, but uneven p orbitals, which aren't counted, often outweigh it.", "The gradient at Au is less sure than the known error says. Those of linear gold(I) were 11 to 38% too small, and those of square-planar gold(III) up to 1.9 mm/s off, most of all where the measured one is near zero."]}, "run_times": {"this_property": ["r²SCAN+rVV10 single point with electric field gradients (10 atoms, 147 k-points): 9 s on 4 vCPUs (Intel Xeon).", "r²SCAN+rVV10 single point (10 atoms, 147 k-points): 28 s on 4 vCPUs (AMD EPYC).", "Together these used 2.5 vCPU-minutes."]}}